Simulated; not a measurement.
{"formula": "Nb14IrPt", "space_group": "Cmmm", "property": "optical response and colour of a metal", "method": {"name": "r²SCAN", "program": "dft", "known_error": "In our tests on 21 metals, its reflectance near 633 nm missed the measured one by 4 percentage points in the median, but by 19 to 28 in copper, TiN and AuAl₂, and in an earlier test by 38 in VN."}, "notes": ["The spectrum is that of independent particles, without local fields or spin–orbit coupling. The free electrons' damping isn't calculated, but taken as 0.1 eV. The transitions between bands are smeared by 0.1 eV, and their lifetimes, which would smooth peaks and dips, are left out.", "A reflectance is a flat surface's at normal incidence, and the colour is that of its mirror reflection in daylight. They and ε are means over polarisations. The film is free-standing and has that mean ε, and the sunlight is AM1.5G. The sphere is far smaller than the wavelength, and a value for a range is a mean over photon energy.", "The lowest plasmon is taken as the first energy at which ε₁ rises through zero with an ε₂ under 2, or under 5 if that zero is sharp. The strongest peak of energy loss can lie far higher. Over 8 eV ε₁ often grazes zero, so the plasmon can be many eV wide, and another zero could have counted. Its energy hasn't been tested against measurement."], "structure": {"cell": {"a": 6.626, "b": 9.27, "c": 9.112}, "sites": [["Nb", "2a", 0, 0, 0], ["Nb", "2b", 0.5, 0, 0], ["Nb", "4e", 0.25, 0.25, 0], ["Nb", "4f", 0.25, 0.25, 0.5], ["Nb", "8n", 0, 0.249, 0.2557], ["Nb", "8o", 0.2538, 0, 0.2553], ["Ir", "2c", 0.5, 0, 0.5], ["Pt", "2d", 0, 0, 0.5]], "relaxed_in": "r²SCAN", "starting_structure": "a calculated one from the Alexandria database"}, "values": {"unscreened_plasma_energy_of_free_electrons_eV": 5.34, "least_unscreened_plasma_energy_over_polarisations_eV": 4.79, "polarisation_of_plasmon_and_onset": "along a", "lowest_plasmon_eV": 11.36, "interband_onset_eV": null, "reflectance_percent": {"450 nm": 56, "550 nm": 65, "633 nm": 67, "650 nm": 67}, "permittivity_at_633_nm": {"ε1": -11, "ε2": 27}, "interband_ε2": {"0.5 eV": 130, "0.75 eV": 83, "1 eV": 59, "1.25 eV": 46, "1.5 eV": 37, "2 eV": 27, "3 eV": 18, "5 eV": 16}, "plasmonic_quality_−ε1/ε2_at_633_nm": 0.42, "colour_CIELAB": {"L*": 84, "a*": -1, "b*": 7, "C*": 7}, "sunlight_absorbed_by_an_opaque_piece_percent": 30, "daylight_through_a_10_nm_film_percent": 17, "width_of_hyperbolic_range_eV": 0.0, "absorption_of_a_small_sphere_in_water_um2_per_um3": {"400 to 700 nm": 13, "700 to 1350 nm": 3.0}, "mean_interband_ε2_from_800_to_2500_nm": 65}, "ground_state": {"method": "r²SCAN", "program": "dft", "energy_above_hull_meV_per_atom": 43, "magnetic_order": "none"}, "notes_on_the_results": {"notes": ["The free electrons' plasma energy is 5.34 eV (5.9 along a, 5.2 along b and 4.8 along c). The plasmon is given for light polarised along a, where the crystal conducts best. That polarisation's ε₁ first rises through zero at 4.04 eV, but with an ε₂ of 15 that is too damped to count as a plasmon. The lowest zero that is sharp, or has little loss, is the plasmon at 11.36 eV.", "Up to 8 eV, the mean ε₂ of the transitions between bands has a local peak of 20 at 4.6 eV. For light polarised along a, the ε₂ of the transitions between bands is already over 1 at 0.3 eV, the lowest energy that is looked at, so no onset is given. A clear window, in which it stays under 1 just above the plasmon, is looked for only where the plasmon lies under 5 eV.", "At 633 nm, depending on the polarisation, it reflects 70% along a, 62% along b and 68% along c, a contrast of 9 points by the unrounded values.", "The absorption of a small sphere of it in water has no strong, clear peak between 0.5 and 5 eV, but rises to 30 μm² per μm³ by 5 eV. The sphere's plasmon needs ε₁ near −3.5 and a small ε₂.", "From 3.52 eV to 4.12 eV, ε₁ is negative for one polarisation and positive for another, and that is the widest of several such stretches. But to count as hyperbolic it has to be larger in size than ε₂ in both, and no such range is 0.05 eV wide. Within that stretch it comes nearest at 3.98 eV, where ε is −0.31 + 15i along a, 1.2 + 17i along b and −1.1 + 15i along c."]}, "run_times": {"this_property": ["r²SCAN single point with independent-particle optics (16 atoms, 240 k-points, 120-point k-mesh for the optics, 274 bands, k·p interpolation between the k-points): 2.5 min on 16 vCPUs (Intel Xeon)."]}}